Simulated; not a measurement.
{"formula": "RbNpWO6", "space_group": "Imma", "property": "Mössbauer parameters", "of": {"nucleus": "237Np"}, "method": {"name": "r²SCAN", "program": "dft", "known_error": "In our tests its isomer shifts missed 6 measured ones by 6 mm/s on average, of a range of 92."}, "notes": ["The parameters are for atoms at rest. They are calculated with harder PAW data than usual. Velocities are for the γ ray of 59.54 keV. They are calculated without the U, on the structure and in the magnetic order that r²SCAN+U gave. The coupling is eQVzz, for the ground level's tabulated quadrupole moment Q of +3886 mb (Stone, IAEA, INDC(NDS)-0833, 2021).", "The isomer shift is against NpAl₂, from the density at the nucleus by a straight line that is fitted to the measured shifts of 6 sites. So few sites, of which only one is in a metal, make the known error itself unsure. The one of Np(VI) was missed by 16 mm/s when it was left out of the fit. We haven't compared this nucleus's calculated couplings with measured ones.", "Spin–orbit coupling is left out, which can move the gradients at and beside Np and W. In our tests it moved some heavy elements' by next to nothing, and Bi's in Bi₂Se₃ by over half.", "The gradients are those of the magnetic state, whose order, uneven filling of the orbitals or slight distortion can give a site a gradient or an asymmetry that the structure's symmetry forbids.", "The remaining notes are on the crystal's structure and ground state.", "The ground state's moments on neptunium are the spins alone, without the orbital moments that spin–orbit coupling brings. The real moments on neptunium, and their order, may be quite different, or they may vanish.", "With spin–orbit coupling a gap in r²SCAN+U is usually too narrow, so it needn't be nearer the real one than the gap without.", "r²SCAN+U can choose the wrong magnetic order, or give one to a crystal that really has none."], "caution": "The crystal's structure or ground state is in some doubt; see the notes after the results.", "structure": {"cell": {"a": 7.407, "b": 7.807, "c": 10.776}, "sites": [["Rb", "4e", 0, 0.25, 0.6], ["Np", "4a", 0, 0, 0], ["W", "4c", 0.25, 0.25, 0.25], ["O", "4e", 0, 0.25, 0.2959], ["O", "4e", 0, 0.25, 0.9277], ["O", "16j", 0.2057, 0.0769, 0.129]], "relaxed_in": "r²SCAN+U (U = 1 eV on Np and 3 eV on W)", "starting_structure": "a calculated one from the Alexandria database"}, "values": {"sites": {"Np": {"isomer_shift_mm_per_s": -40, "quadrupole_coupling_mm_per_s": null}}}, "ground_state": {"method": "r²SCAN+U", "program": "dft", "energy_above_hull_meV_per_atom": 70, "magnetic_order": "antiferromagnetic"}, "notes_on_the_results": {"notes": ["At Np the calculation gives a quadrupole coupling eQVzz of −24.42 mm/s, from Vzz = −12.5 along a and η = 0.63, with Vzz in 10²¹ V/m².", "No quadrupole coupling is given as a value, since the f shell may be partly filled, and this calculation can't be relied on for which of its orbitals are filled.", "No hyperfine field is given, since at Np it usually comes mostly from the 5f electrons' orbital moment, which needs spin–orbit coupling.", "The remaining notes are on the crystal's structure and ground state.", "The electrons with a U may settle in several states, and this is the lowest that a search found in this cell.", "The ground state's band edges weren't searched for again with spin–orbit coupling, so its gap with that may be too wide."]}, "run_times": {"this_property": ["r²SCAN single point, 2 runs (36 atoms, spin-polarised): 49 s (3×3×3 k-mesh) and 2.0 min (72 k-points) on 16 vCPUs (Intel Xeon).", "r²SCAN single point with electric field gradients (36 atoms, 72 k-points, spin-polarised, 800 eV cutoff): 7.1 min on 16 vCPUs (Intel Xeon).", "Together these used 2.6 vCPU-hours."]}}